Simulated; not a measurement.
{"formula": "V3Ir", "space_group": "Pm-3n", "property": "relaxed structure and ground state", "method": {"name": "r²SCAN+D3", "program": "dft", "in_general": "The crystal is relaxed with density functional theory in a plane-wave PAW code, using r²SCAN+D3, with spin. That is r²SCAN, a meta-GGA functional, with the D3(BJ) correction for dispersion forces. DFT starts from a learned potential's guess (PET-MAD or PET-OMat) where that lies near the starting structure, and from the starting structure too where the guess goes far. A few collinear magnetic orders are tried wherever a moment survives, and the relaxation keeps the starting symmetry unless such an order lowers it. All this is at 0 K, for perfectly ordered crystals, without zero-point energy, spin–orbit coupling or a Hubbard U. D3 adds an attraction between pairs of atoms, whose strength goes by their elements and their numbers of neighbours. It is used with Becke–Johnson damping and without its three-body term. D4 has one, but its pair terms differ too, since they depend on charges and have other fitted numbers. In the binding between layers, chains or molecules, that difference outweighed the triples in about half of 38 crystals that we compared. For some elements the pairs' strength can change abruptly with the number of neighbours, which put steps of up to 75 meV per atom in the energies of their measured crystals as we scaled the cells. Such steps turned up with Cr, Mn, Fe, Co, Ni, Ge, Mo, Tc, Ru, Pd, In, Sn, W, Re, Tl and Pb, though seldom with some of them."}, "structure": {"cell": {"a": 4.732}, "sites": [["V", "6c", 0.25, 0, 0.5], ["Ir", "2a", 0, 0, 0]], "relaxed_in": "r²SCAN+D3", "starting_structure": "a measured one from the Crystallography Open Database", "before_relaxation": {"space_group": "Pm-3n", "cell": {"a": 4.786}, "sites": [["V", "6c", 0.25, 0, 0.5], ["Ir", "2a", 0, 0, 0]]}}, "values": {"volume_Å3_per_atom": 13.24, "density_g_per_cm3": 10.82, "formation_energy_eV_per_atom": -0.561, "band_gap_eV": 0.0, "magnetic_order": "none"}, "measured": ["Measured at an unlisted temperature: a = 4.786 Å (Giessen et al., Journal of the Less-Common Metals 13, 62, 1967; COD 1523683). The relaxed volume is 3.4% smaller."], "notes_on_the_results": {"notes": ["Relaxed V₃Ir: space group Pm-3n, 8 atoms in the primitive cell, 13.24 Å³ per atom, 10.82 g/cm³", "Neighbours: V has 10 V (2 at 2.37 and 8 at 2.90 Å) and 4 Ir at 2.65 Å. Ir has 12 V at 2.65 Å [icosahedron].", "Formation energy: −0.561 eV per atom, from bcc V (space group Im-3m) and fcc Ir (space group Fm-3m).", "Magnetism: no moments. No lower state came from starting with parallel or opposed spins.", "Band gap (r²SCAN+D3): none, so it is a metal. The density of states at the Fermi level, averaged over about 0.1 eV, is 0.45 per eV per atom."]}, "run_times": {"this_calculation": ["r²SCAN+D3 single point, 8 runs (8 atoms): from 2 s (500 k-points, light settings) to 67 s (500 k-points, spin-polarised, light settings) on 4 vCPUs, summing to 2.6 min.", "r²SCAN+D3 single point, 3 runs (16 atoms, spin-polarised, light settings): from 26 s (6×6×6 k-mesh) to 61 s (250 k-points) on 16 vCPUs (AMD EPYC), summing to 2.3 min.", "r²SCAN+D3 relaxation (8 atoms, 500 k-points, 5 steps): 17 s on 4 vCPUs (AMD EPYC).", "r²SCAN+D3 single point with band energies, 2 runs (8 atoms, 500 k-points, bands at 85 k-points): 9 s each on 4 vCPUs (AMD EPYC).", "s-dftd3, D3 dispersion energies at several volumes (8 atoms): 1 s on 4 vCPUs (AMD EPYC).", "Together these used 50 vCPU-minutes."]}}